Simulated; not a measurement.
{"formula": "Ba4Cr2TaS9", "space_group": "P321", "property": "band gap and magnetic moments under pressure", "method": {"name": "r²SCAN, from cells of slightly less and more volume with the shape and atoms relaxed, at 0 K", "program": "dft", "known_error": "In our tests of r²SCAN on nine mostly stiff crystals without moments, the gap's dE/d ln V was on average 1.0 eV from the measured one and its dE/dP 7 meV per GPa, though a soft crystal's error per GPa can be many times that, and those tests say nothing of a magnet's slopes."}, "notes": ["The slopes leave out spin–orbit coupling, which can change them.", "The remaining notes are on the crystal's structure and ground state.", "r²SCAN can choose the wrong magnetic order, or give one to a crystal that really has none."], "caution": "Some of these results are doubtful; see the notes after them.", "structure": {"cell": {"a": 11.974, "c": 9.35}, "sites": [["Ba", "3e", 0.3789, 0, 0], ["Ba", "3f", 0.3156, 0, 0.5], ["Ba", "6g", 0.0452, 0.7077, 0.2426], ["Cr", "2c", 0, 0, 0.3329], ["Cr", "2d", "1/3", "2/3", 0.1027], ["Cr", "2d", "1/3", "2/3", 0.4379], ["Ta", "1a", 0, 0, 0], ["Ta", "2d", "1/3", "2/3", 0.7525], ["S", "3f", 0.8442, 0, 0.5], ["S", "6g", 0.0148, 0.1646, 0.8248], ["S", "6g", 0.164, 0.5196, 0.2681], ["S", "6g", 0.1883, 0.6877, 0.9405], ["S", "6g", 0.1884, 0.6897, 0.5892]], "relaxed_in": "r²SCAN", "starting_structure": "a guess, made by putting other elements into another crystal's structure, and relaxing or resizing it with learned potentials"}, "values": {"gap_slope_with_pressure_meV_per_GPa": null, "gap_slope_with_log_volume_eV": null, "least_direct_gap_slope_with_log_volume_eV": 0.63, "log_moment_slope_with_log_volume": 0.47, "hydrostatic_bulk_modulus_GPa": 53.0}, "ground_state": {"method": "r²SCAN", "program": "dft", "energy_above_hull_meV_per_atom": 0, "band_gap_eV": 0.56, "band_gap_with_spin_orbit_eV": 0.48, "magnetic_order": "ferrimagnetic", "kind_of_order_is_decided_in_this_method": false}, "notes_on_the_results": {"notes": ["With 2% less and more volume (steps of 0.02 in ln V), and the shape and atoms relaxed, in the same magnetic order, the pressure changes by +1.11 and −1.01 GPa, which is a bulk modulus of 53.0 GPa. Each 1% of volume changes a by 0.38% and c by 0.24%.", "The r²SCAN gap changes by −12 meV when squeezed and by +3 meV when stretched. Those make no single slope, as the top of the valence bands moves to another k-point when stretched. The squeezed side alone gives a dE/d ln V of 0.58 eV and the stretched side 0.15, and neither counts as a result.", "The least direct gap changes by −14 meV when squeezed and by +11 meV when stretched, so its dE/d ln V is 0.63 eV and its dE/dP is −11.9 meV per GPa.", "The integral of the spin density's size, which is 0.45 μB per atom, changes by −0.95% when squeezed and by +0.94% when stretched, so d ln m/d ln V is 0.47. The net moment doesn't change.", "A slope of under 1 eV in the volume is within the method's error, so even its sign is unsure.", "The remaining notes are on the crystal's structure and ground state.", "The magnetic order is undecided, since the lowest states are too close to rank with confidence.", "Without a U, the gap in r²SCAN of a compound with moments on an open d shell can be several times too narrow."]}, "run_times": {"this_property": ["r²SCAN relaxation in a fixed cell, 5 runs (48 atoms, 48 k-points, spin-polarised): from 2.0 min (3 steps) to 3.5 min (5 steps) on 16 vCPUs (AMD EPYC), summing to 13 min.", "r²SCAN single point with band energies, 3 runs (48 atoms, 48 k-points, spin-polarised): from 93 s (bands at 13 k-points) to 1.9 min (bands at 31 k-points) on 16 vCPUs (AMD EPYC), summing to 5.2 min.", "Together these used 4.8 vCPU-hours."]}}